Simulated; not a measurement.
{"formula": "Sc5RuAg4", "space_group": "P4/mmm", "property": "optical response and colour of a metal", "method": {"name": "r²SCAN", "program": "dft", "known_error": "In our tests on 21 metals, its reflectance near 633 nm missed the measured one by 4 percentage points in the median, but by 19 to 28 in copper, TiN and AuAl₂, and in an earlier test by 38 in VN."}, "notes": ["The spectrum is that of independent particles, without local fields or spin–orbit coupling. The free electrons' damping isn't calculated, but taken as 0.1 eV. The transitions between bands are smeared by 0.1 eV, and their lifetimes, which would smooth peaks and dips, are left out.", "A reflectance is a flat surface's at normal incidence, and the colour is that of its mirror reflection in daylight. They and ε are means over polarisations. The film is free-standing and has that mean ε, and the sunlight is AM1.5G. The sphere is far smaller than the wavelength, and a value for a range is a mean over photon energy.", "r²SCAN puts the filled d bands of Ag too high, so any transitions from them begin too low, in a true metal by some tenths of an eV.", "The lowest plasmon is taken as the first energy at which ε₁ rises through zero with an ε₂ under 2, or under 5 if that zero is sharp. The strongest peak of energy loss can lie far higher. Over 8 eV ε₁ often grazes zero, so the plasmon can be many eV wide, and another zero could have counted. Its energy hasn't been tested against measurement."], "structure": {"cell": {"a": 3.312, "c": 17.437}, "sites": [["Sc", "1a", 0, 0, 0], ["Sc", "2g", 0, 0, 0.205], ["Sc", "2g", 0, 0, 0.4133], ["Ru", "1d", 0.5, 0.5, 0.5], ["Ag", "2h", 0.5, 0.5, 0.1014], ["Ag", "2h", 0.5, 0.5, 0.3079]], "relaxed_in": "r²SCAN", "starting_structure": "a calculated one from the Alexandria database"}, "values": {"unscreened_plasma_energy_of_free_electrons_eV": 4.57, "polarisation_of_plasmon_and_onset": "none, as they are those of the mean ε", "lowest_plasmon_eV": 11.38, "interband_onset_eV": null, "reflectance_percent": {"450 nm": 40, "550 nm": 39, "633 nm": 47, "650 nm": 47}, "permittivity_at_633_nm": {"ε1": -1.1, "ε2": 11}, "interband_ε2": {"0.5 eV": 51, "0.75 eV": 18, "1 eV": 12, "1.25 eV": 17, "1.5 eV": 10, "2 eV": 10, "3 eV": 9.1, "5 eV": 6.2}, "plasmonic_quality_−ε1/ε2_at_633_nm": 0.11, "colour_CIELAB": {"L*": 70, "a*": 6, "b*": 2, "C*": 7}, "sunlight_absorbed_by_an_opaque_piece_percent": 43, "daylight_through_a_10_nm_film_percent": 43, "width_of_hyperbolic_range_eV": 0.0, "absorption_of_a_small_sphere_in_water_um2_per_um3": {"400 to 700 nm": 23, "700 to 1350 nm": 9.2}, "mean_interband_ε2_from_800_to_2500_nm": 18}, "ground_state": {"method": "r²SCAN", "program": "dft", "energy_above_hull_meV_per_atom": 10, "magnetic_order": "none"}, "notes_on_the_results": {"notes": ["The mean ε₁ first rises through zero at 2.23 eV, but with an ε₂ of 8.8 that is too damped to count as a plasmon. The lowest zero that is sharp, or has little loss, is the plasmon at 11.38 eV.", "Up to 8 eV, the mean ε₂ of the transitions between bands has local peaks of 10 at 3.9 eV and 8.0 at 6.0 eV. It is already over 1 at 0.3 eV, the lowest energy that is looked at, so no onset is given. A clear window, in which it stays under 1 just above the plasmon, is looked for only where the plasmon lies under 5 eV.", "At 633 nm, depending on the polarisation, it reflects 46% across c and 48% along c, a contrast of 3 points by the unrounded values.", "The absorption of a small sphere of it in water has no strong, clear peak between 0.5 and 5 eV, but rises to 65 μm² per μm³ by 5 eV. The sphere's plasmon needs ε₁ near −3.5 and a small ε₂.", "From 4.35 eV to 4.66 eV, ε₁ is negative for one polarisation and positive for another, and that is the widest of several such stretches. But to count as hyperbolic it has to be larger in size than ε₂ in both, and no such range is 0.05 eV wide. Within that stretch it comes nearest at 4.52 eV, where ε is 0.27 + 7.6i across c and −1.3 + 6.8i along c."]}, "run_times": {"this_property": ["r²SCAN single point with independent-particle optics (10 atoms, 324 k-points, 162-point k-mesh for the optics, 162 bands, k·p interpolation between the k-points): 88 s on 4 vCPUs (AMD EPYC)."]}}